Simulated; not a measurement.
{"stack_from_the_bottom_up": "Cu(111) | MoSi2(110)", "subject": "The electrical resistance and the adhesion of a clean, sharp join of two conductors, as at the floor of a via in a chip's wiring.", "series": ["Sharp joins of Cu and MoSi2 (what changes is their faces or their orientation, and with those the strains of the match)", "Sharp joins with Cu(111) (what changes is the other conductor, and with it the match of the lattices)", "Sharp joins with MoSi2(110) (what changes is the other conductor, and with it the match of the lattices)"], "method": {"structure": "Plane-wave PAW r²SCAN in our DFT code, at 0 K, with a smooth cutoff centred on 450 eV and no spin–orbit coupling. The slab has 30 atoms and 17 Å², with vacuum beyond it and a dipole correction. Its crystals share one plane lattice, at which each bulk was relaxed along the normal. Each lead's outer planes keep that bulk's spacing, and the upper ones move as one block. The rest was relaxed with 48 k-points in the plane and 0.2 eV of Gaussian smearing, without spin.", "search": "The learned potentials PET-MAD-XS and PET-MAD proposed forms, in 360 relaxations and short anneals. Those varied each crystal's translation and twin, and the number of each lead's atoms at its face (by whole formula units), which come from or go to its bulk. 2 of 2 independent searches ended within 0.01 J/m² of PET-MAD's lowest. r²SCAN relaxed 6 forms, and the lowest that kept both leads' crystals whole is given. The faces, their terminations and orientation, and the repeat were chosen, and not searched. The interfaces were kept sharp, so mixing and reaction weren't tried.", "resistance": "Landauer transmission at zero bias between two semi-infinite perfect crystals, from plane-wave PAW DFT in our DFT code, in r²SCAN, PBEsol and LAK (the meta-GGA of Lebeda, Aschebrock and Kümmel), all on one structure. The junction's potential comes from a slab of 60 atoms, with about 15 Å or more of each crystal, k-points that span 38 Å or more, a Gaussian smearing of 0.1 eV and no search for lower electronic states. Each crystal's potential comes from a bulk run of its own. The plane waves fade out smoothly around 450 eV in r²SCAN, 360 eV in PBEsol and 570 eV in LAK. The conductance per area, G, is averaged over the electrons' energies at 300 K, with the atoms at rest, and is summed over 1,586 inequivalent k-points in r²SCAN, which the program refined. With G₁ and G₂ the perfect crystals' ballistic conductances, the specific resistance is 1/G − (1/G₁ + 1/G₂)/2, a formula that takes the arriving electrons' directions to be randomised. 1 fΩ m² is 10⁻¹⁵ Ω m².", "adhesion": "The work of adhesion parts two materials. A bare lead is left with a perfect, pure face, for which any atoms come from or go to its bulk. Each half keeps the stack's plane lattice, and was shaken and relaxed by r²SCAN, with no search for reconstructions. The energies are single points with 96 k-points and 0.15 eV of smearing, extrapolated to none, each with a search for lower electronic states, which tries other magnetic orders in r²SCAN only. PBEsol and RPBE use r²SCAN's structures, scaled evenly to their own mean volume of the two leads."}, "checks_and_errors": {"resistance": "This method missed its lab check. On sharp joins of 27 pairs of elemental metals, the main method differed from the resistances measured in cold, mostly sputtered multilayers by a factor of 1.8 on average, with 16 too high, and several off by over threefold. A magnet counted by a quarter of the sum of its two spins' resistances. Without the 4 pairs that mix most in those samples the mean factor was 1.6. Where two pairs' measurements differ by over 75%, it ordered them rightly 83% of the time. Through a layer of h-BN it was many orders of magnitude under the one measurement, whose transferred sheet may not have been in clean contact. We found no usable measurement for a conducting liner, a residue or a compound's join. As a second code, SIESTA with TBtrans repeated 88 of our smaller junctions in PBEsol, on the same structures and by the same formula. Of those, 53 had a liner or residue, and 81 were drawn at random. It gave no result on 2 more. It hadn't finished 2 more. Our DFT code's whole resistance differed from SIESTA's by a median 1.9%, and by at most 17%.", "adhesion": "Works of adhesion missed our lab check, on 12 similar pairs, nearly all with Cu. Clean cells at 0 K differed from the measurements, most of which were made hot, by 99% of their size on average (10 too high).", "our_tests_of_these_stacks": "In 12 stacks, longer leads with refined k-points moved the resistance by under 4%, but by 9% through graphene. In eight, denser k-points moved the work by under 1%. Relaxing 4 Å more of each lead moved the work by up to 3%, and the resistance by up to 4% in six joins and by 5, 9 and 21% through three crystalline films. In 12 joins drawn at random, a search of twice the effort from another seed found a form over 0.01 J/m² lower once, by 0.02 J/m². Another orientation can change both values far more. ", "limits": "A real join is often rough, mixed or contaminated. A small repeat has no widely spaced misfit dislocations, and fixes the crystals' orientation and strain."}, "layers_in_r²SCAN": {"lower Cu": {"crystal": "fcc", "surface_cells": 3, "principal_strains_in_the_plane_percent": [1.7, 1.5], "strain_along_the_normal_percent": -1.1}, "upper MoSi2": {"crystal": "C11b", "surface_cells": 1, "principal_strains_in_the_plane_percent": [-1.5, -1.6], "strain_along_the_normal_percent": 0.5, "least_angle_between_its_closest_rows_and_those_of_the_crystal_below_deg": 0}, "atoms_added_to_the_lower_and_the_upper_lead's_perfect_face": [0, 0]}, "resistance": {"by_method": {"r²SCAN": {"specific_resistance_fOhm_m2": 14.8, "conductance_per_fOhm_m2": 0.0509, "perfect_crystal's_ballistic_conductance_per_fOhm_m2": {"lower Cu": 1.11, "upper MoSi2": 0.114}, "percent_of_channels_reflected": {"lower Cu": 95.4, "upper MoSi2": 55.3}, "percent_that_must_reflect_for_want_of_a_channel_at_the_same_wavevector_of_this_cell": {"lower Cu": 92.0, "upper MoSi2": 23.0}, "program's_estimate_of_the_k_sum's_error_in_the_conductance_percent": 0.8}, "PBEsol": {"specific_resistance_fOhm_m2": 13.5, "conductance_per_fOhm_m2": 0.05533, "perfect_crystal's_ballistic_conductance_per_fOhm_m2": {"lower Cu": 1.11, "upper MoSi2": 0.123}, "percent_of_channels_reflected": {"lower Cu": 95.0, "upper MoSi2": 54.9}, "percent_that_must_reflect_for_want_of_a_channel_at_the_same_wavevector_of_this_cell": {"lower Cu": 92.0, "upper MoSi2": 24.0}, "program's_estimate_of_the_k_sum's_error_in_the_conductance_percent": 0.9}, "LAK": {"specific_resistance_fOhm_m2": 16.3, "conductance_per_fOhm_m2": 0.04641, "perfect_crystal's_ballistic_conductance_per_fOhm_m2": {"lower Cu": 1.11, "upper MoSi2": 0.105}, "percent_of_channels_reflected": {"lower Cu": 95.8, "upper MoSi2": 55.6}, "percent_that_must_reflect_for_want_of_a_channel_at_the_same_wavevector_of_this_cell": {"lower Cu": 93.0, "upper MoSi2": 24.0}, "program's_estimate_of_the_k_sum's_error_in_the_conductance_percent": 0.8}}, "range_across_methods_as_percent_of_their_mean": 18.6, "what_it_adds_to_a_via_of_10_by_10_nm_in_r²SCAN_ohm": 148, "specific_resistance_if_the_join_scattered_every_electron_at_random_from_r²SCAN's_leads_fOhm_m2": 4.84}, "adhesion": {"lower Cu | upper MoSi2": {"work_of_adhesion_J_m2": {"r²SCAN": 2.84, "PBEsol": 3.14, "RPBE": 2.22}, "work_functions_of_the_parted_faces_in_r²SCAN_eV": {"lower half": 4.78, "upper half": 4.1}}}, "other_low_forms": [{"r²SCAN_energy_over_the_given_form_J_m2": 0.008, "r²SCAN_specific_resistance_fOhm_m2": 15.0, "doubts": ["Some of these results are doubtful; see the notes after them."], "notes_on_the_results": {"doubts": ["In r²SCAN: a crystal has few channels. "]}}], "bonds_and_charges_in_r²SCAN": {"lower Cu | upper MoSi2": {"spacing_of_the_two_first_layers_A": 2.14, "their_ranges_of_heights_A": [0.01, 0.14], "pairs_of_the_two_materials": {"Cu-Si": {"shortest_A": 2.55, "within_2.92_A": {"per_nm2": 35.0, "mean_A": 2.56}}, "Cu-Mo": {"shortest_A": 2.69, "within_3.32_A": {"per_nm2": 17.5, "mean_A": 2.7}}}, "atoms_at_the_interface": {"lower Cu": {"Cu": {"atoms": 3, "mean_bader_charge_e": -0.04}}, "upper MoSi2": {"Mo": {"atoms": 1, "mean_bader_charge_e": 0.13}, "Si": {"atoms": 2, "mean_bader_charge_e": -0.01}}}}, "the leads' deeper relaxed planes": {"lower Cu": {"Cu": {"atoms": 6, "mean_bader_charge_e": 0.0}}, "upper MoSi2": {"Mo": {"atoms": 2, "mean_bader_charge_e": 0.14}, "Si": {"atoms": 4, "mean_bader_charge_e": -0.06}}}, "net_bader_charge_e_per_nm2": {"lower Cu": -0.9, "upper MoSi2": 0.9}}, "notes": ["In r²SCAN, PBEsol and LAK: a crystal has few channels. "], "structure": {"about": "The relaxed slab. Its first 6 atoms and its next 6 are perfect crystal, which the lower and the upper lead continue.", "cell_A": [[4.4536, 0.0, 0.0], [-2.2268, 3.8508, 0.0], [0.0, 0.0, 33.0]], "atoms_A": [["Cu", 3.704, 1.284, 8.541], ["Cu", 1.477, 0.0, 8.541], ["Cu", 1.477, 2.567, 8.541], ["Cu", 2.959, 2.567, 6.5], ["Cu", 0.733, 1.284, 6.5], ["Cu", 2.959, 0.0, 6.5], ["Mo", 2.227, 2.568, 23.642], ["Si", 0.0, 1.296, 23.642], ["Si", 0.0, 3.84, 23.642], ["Mo", 0.0, 2.568, 25.917], ["Si", 2.227, 1.296, 25.917], ["Si", 2.227, 3.84, 25.917], ["Cu", 3.672, 1.264, 14.668], ["Cu", 1.445, 0.02, 14.668], ["Cu", 1.504, 2.568, 14.673], ["Cu", 2.951, 2.567, 12.615], ["Cu", 0.734, 1.279, 12.628], ["Cu", 2.961, 0.005, 12.628], ["Cu", 4.442, 0.002, 10.573], ["Cu", -0.009, 2.567, 10.583], ["Cu", 2.215, 1.282, 10.573], ["Mo", 0.013, 2.568, 16.905], ["Si", 2.226, 1.289, 16.768], ["Si", 0.0, -0.003, 16.768], ["Mo", 2.227, 2.568, 19.115], ["Si", 0.001, 1.292, 19.082], ["Si", 0.001, 3.844, 19.082], ["Mo", 0.002, 2.568, 21.385], ["Si", 2.229, 1.292, 21.355], ["Si", -2.225, 3.844, 21.355]]}, "run_times": ["r²SCAN relaxation of a bulk crystal, in our DFT code (1 atoms): 5 s on 8 vCPUs (AMD EPYC).", "r²SCAN relaxation of a bulk crystal, in our DFT code (3 atoms): 11 s on 16 vCPUs (AMD EPYC).", "r²SCAN relaxation of the bulk crystals on their common plane lattice, in our DFT code (3 atoms): 32 s on 16 vCPUs (AMD EPYC).", "search for the stack's forms with the learned potentials PET-MAD-XS and PET-MAD, 2 runs (30 atoms): 107 to 158 s each on 16 vCPUs (AMD EPYC).", "r²SCAN relaxation of the stack, in our DFT code, 6 runs (30 atoms): 35 to 149 s each on 16 vCPUs (AMD EPYC).", "r²SCAN single point, in our DFT code, 4 runs (15 to 30 atoms): 82 to 261 s each on 16 vCPUs (AMD EPYC).", "r²SCAN relaxation of one of the parted halves, in our DFT code, 2 runs (15 atoms): 14 to 17 s each on 16 vCPUs (AMD EPYC).", "PBEsol relaxation of a bulk crystal, in our DFT code (1 atoms): 5 s on 8 vCPUs (AMD EPYC).", "PBEsol relaxation of a bulk crystal, in our DFT code (3 atoms): 13 s on 16 vCPUs (AMD EPYC).", "PBEsol single point, in our DFT code, 3 runs (15 to 30 atoms): 34 to 254 s each on 16 vCPUs (AMD EPYC, Intel Xeon).", "RPBE relaxation of a bulk crystal, in our DFT code (1 atoms): 5 s on 8 vCPUs (AMD EPYC).", "RPBE relaxation of a bulk crystal, in our DFT code (3 atoms): 14 s on 16 vCPUs (AMD EPYC).", "RPBE single point, in our DFT code, 3 runs (15 to 30 atoms): 45 to 127 s each on 16 vCPUs (AMD EPYC).", "r²SCAN transmission in our DFT code, 4 runs (60 atoms): 220 to 720 s each on 16 vCPUs (AMD EPYC).", "PBEsol transmission in our DFT code, 2 runs (60 atoms): 189 to 578 s each on 16 vCPUs (AMD EPYC).", "LAK transmission in our DFT code, 2 runs (60 atoms): 334 to 712 s each on 16 vCPUs (AMD EPYC)."]}